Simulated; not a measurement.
{"formula": "C6ON4", "space_group": "P2_1/c", "property": "Bader charges", "method": {"name": "r²SCAN+rVV10, with Bader's analysis of the density", "program": "our DFT code", "known_error": "In our tests on over 100 crystals, our DFT code's and VASP's mean charges of an element differed by 0.01 e in the median, and by about 0.3 e at most, in perchlorates, where our DFT code's match a calculation with all the electrons."}, "notes": ["Sites are numbered by element in the order of the structure's list, and are given only where an element's atoms differ by 0.05 e or more.", "A Bader charge is not an oxidation state: in a salt it's usually smaller, and in an alloy it also counts how the atoms share the space.", "Our own script averages the atoms' charges, and gives any maximum of the density on a bond between two like atoms of a non-metal or metalloid to those atoms.", "The remaining notes are on the crystal's structure and ground state.", "In a crystal of molecules, the gap in r²SCAN+rVV10 was typically 35 to 45% narrower than by G₀W₀ in our tests."], "structure": {"cell": {"a": 9.422, "b": 5.87, "c": 12.031, "beta": 112.84}, "sites": [["C", "4e", 0.0851, 0.1856, 0.3613], ["C", "4e", 0.2237, 0.0518, 0.393], ["C", "4e", 0.2314, 0.6588, 0.957], ["C", "4e", 0.2394, 0.2041, 0.2018], ["C", "4e", 0.3049, 0.0603, 0.3066], ["C", "4e", 0.3838, 0.643, 0.7948], ["O", "4e", 0.3642, 0.1726, 0.4205], ["N", "4e", 0.0264, 0.7086, 0.673], ["N", "4e", 0.1817, 0.1775, 0.6204], ["N", "4e", 0.2422, 0.6676, 0.5042], ["N", "4e", 0.4447, 0.69, 0.2894]], "relaxed_in": "r²SCAN+rVV10", "starting_structure": "a measured one from the Crystallography Open Database"}, "values": {"mean_charges_e": {"C": 0.92, "O": -0.85, "N": -1.17}, "charges_of_unlike_sites_e": {"C1": 1.06, "C2": 0.65, "C3": 1.04, "C4": 1.06, "C5": 0.65, "C6": 1.06}, "mean_basin_volumes_Å3": {"C": 7.9, "O": 15.8, "N": 21.8}}, "ground_state": {"method": "r²SCAN+rVV10", "program": "our DFT code", "energy_above_hull_meV_per_atom": 761, "magnetic_order": "none"}, "notes_on_the_results": {"notes": ["The remaining notes are on the crystal's structure and ground state.", "Its volume ends 6% smaller than in the measured structure from which it began. The calculation leaves out thermal and zero-point expansion."]}, "run_times": {"this_property": ["Our DFT code, r²SCAN+rVV10 single point with Bader charges (44 atoms, 72 k-points): 33 s on 16 vCPUs (Intel Xeon)."]}}